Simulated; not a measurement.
{"material": "amorphous In₂O₃", "defect": "Eu in place of In", "method": "These results are calculated by density functional theory, in the hybrid HSE06 unless a key names another functional. The film is modelled by 6 periodic cells, with no surface, which were chosen from 8 for a low energy and a wide gap. First the learned potential PET-MAD-S 1.6 quenched them from the melt at about 60 K/ps, with springs to keep hot anions from pairing. r²SCAN then aged each by keeping whichever of over 100 local disturbances lowered it, and r²SCAN+rVV10 relaxed it to zero stress. Plain r²SCAN then relaxed its atoms once more. Each site is a random In atom of a cell. The film only relaxes about the defect, and isn't melted or annealed with it, so an impurity that was there during growth may be bonded otherwise. Our plane-wave PAW DFT code relaxed each charge at fixed volume and spin, first in r²SCAN (500 eV) from distorted starts and from the neighbouring charges' structures, and then in HSE06 (450 eV) from the best of those, at the k-point (¼, ¼, ¼), with Γ too for the band edges. Spin–orbit coupling and zero-point motion are left out. Charged cells have Kumagai and Oba's correction, and vertical levels that of Gake et al., both in our own code, with the film's dielectric constants from perturbation theory in r²SCAN, at Γ in one to three of its cells.", "known_error": "In our tests, mostly on vacancies, H and main-group guests in oxides and nitrides, a site's thermodynamic level in HSE06 moved by 0.05 eV in VASP at the same structures (root mean square), by 0.2 in a cell four times as large, and by 0.2 with 60% more starts, which moved a mean of six sites by 0.1. Most hardly moved, and a few by 1 eV or more. Those starts moved HSE06's vertical levels by 0.4 eV, and formation energies in both HSE06 and r²SCAN by 0.2, apart from two sites in Si₃N₄. Where we compared them, HSE06's gaps of such cells lay from about 1.5 eV under measured ones (SiO₂ and AlN) to about 1 over (Nb₂O₅), so whether a level near an edge is in a real film's gap isn't settled.", "check_against_measurements": "In HSE06, eleven vertical levels in amorphous oxides were 0.9 eV from measured absorption, photoemission and detrapping energies (root mean square), which misses our bar of 0.6, though an absorption also has the attraction that these leave out. The error in a change was 1.2 eV, against 2.1 for predicting none. HSE06's thermodynamic levels in two silicate glasses failed against redox potentials in melts: under 80% of pairs were in order, and changes were worse than predicting none. A melt compensates each charge and these cells don't, and the errors follow the defect's charge, by about 1 eV for each unit.", "warnings": ["Where a relaxed state has an unpaired hole on the film's anions, its spin was only tried parallel to the 4f shell's."], "definitions": "A level is the Fermi level at which two relaxed charges are equal in energy, whatever barrier lies between them. A vertical level keeps the atoms of its first charge, and has no attraction between electron and hole. Each method's edges are its own highest filled and lowest empty levels of the same cell with nothing added. They can be tail states, and they and the film's own traps can lie on the miscoordinated atoms that a fast quench leaves. U is the level at which a charge gains an electron less that at which it loses one. It is given only at sites where every carrier is on or beside the defect, and the spin on the Eu changes in both steps with no bond between anions made or broken, so its mean needn't be the difference of the mean levels. A carrier counts as spread if under about half of it lies in a sphere of 15 atoms' volume. So small a cell can't hold a shallow, hydrogen-like state. A state with no unpaired electron is spin-restricted. Each method has its own state of each charge, which is the lowest that it found, except that one with a spread carrier has to be 0.7 eV lower to count, and one with a carrier trapped elsewhere 0.5 eV. Charges that weren't tried can be lower, as the film itself can trap further carriers. A bond is any contact within 0.45 Å of the covalent radii's sum that no third atom bridges at over 80°. Formation energies have the Fermi level at the method's own valence edge, and exchange atoms with distorted bcc Eu and tetragonal In. They leave out what the glass itself gained, where undoing the defect shows a gain. If the Eu held all the change, its formal valence would be the charge plus 3. An atom's spin or share is that in its Voronoi cell.", "charges_tried": ["+1", "0", "−1"], "site": "2 of 6", "place_angstrom": [10.32, 9.56, 10.02], "bonds_of_the_In_that_was_there_in_r2scan": "O at 2.05, O at 2.10, O at 2.21, O at 2.23, O at 2.26, O at 2.36 Å", "the_host_cells_atoms_by_number_of_bonds_in_r2scan": {"In": {"5": 19, "6": 22, "7": 1}, "O": {"3": 18, "4": 45}}, "structure_before_relaxing_made_from_the_r2scan_host": {"lattice_angstrom": [[11.011, 0.068, -0.165], [0.068, 11.144, -0.133], [-0.165, -0.133, 11.095]], "positions_angstrom": {"In1": [7.03, -0.02, 6.07], "In2": [4.35, 1.04, 2.38], "In3": [1.5, 3.74, 6.11], "In4": [4.07, 0.59, 5.66], "In5": [9.76, 1.9, 5.85], "In6": [2.06, 3.99, 1.46], "In7": [8.96, 6.76, 9.19], "In8": [4.43, 3.68, 4.16], "In9": [1.28, 1.37, 3.25], "In10": [4.22, 0.92, 9.65], "In11": [7.34, 2.62, 3.41], "In12": [8.69, 1.76, 9.04], "In13": [-0.02, 4.13, 9.11], "In14": [7.25, 8.34, 1.1], "In15": [4.7, 8.83, 3.57], "In16": [3.18, 4.11, 9.5], "In17": [10.09, 4.4, 3.82], "In18": [7.63, 0.73, 0.72], "In19": [4.25, 5.98, 6.35], "In20": [1.49, 9.85, 4.96], "In21": [9.9, 9.94, 6.85], "In22": [6.92, 6.03, 3.45], "In23": [5.56, 6.45, 9.33], "In24": [1.92, 6.56, 4.07], "In25": [0.68, 6.75, 7.15], "In26": [6.13, 3.58, 0.26], "In27": [6.62, 7.95, 6.31], "In28": [1.81, 6.92, 10.54], "In29": [9.26, 10.92, 3.19], "In30": [5.74, 3.12, 7.5], "In31": [9.79, 3.22, 0.81], "In32": [9.64, 7.81, 4.27], "In33": [10.13, 6.5, 1.19], "In34": [7.06, 9.64, 9.37], "In35": [8.12, 4.97, 6.66], "In36": [1.24, 9.05, 1.87], "In37": [1.43, 0.95, 7.62], "In38": [1.14, 0.89, 10.77], "In39": [4.53, 5.98, 1.22], "In40": [3.15, 8.77, 7.74], "In41": [4.33, 9.76, 0.11], "O42": [5.11, 10.19, 2.05], "O43": [9.52, 5.24, 10.54], "O44": [8.65, 11.01, 9.92], "O45": [2.85, 0.16, 3.95], "O46": [2.54, 7.28, 6.13], "O47": [4.61, 4.86, 8.09], "O48": [2.59, 8.57, 3.64], "O49": [8.52, 7.2, 2.42], "O50": [8.08, 10.14, 1.71], "O51": [0.18, 7.49, 3.02], "O52": [2.35, 1.99, 9.32], "O53": [7.79, 3.33, 7.94], "O54": [5.53, 1.05, 7.16], "O55": [5.88, -0.08, 10.57], "O56": [8.72, 9.61, 4.87], "O57": [3.71, 6.19, 10.29], "O58": [3.35, 0.65, 0.51], "O59": [6.16, 1.99, 1.69], "O60": [5.39, 7.1, 4.83], "O61": [9.91, 8.45, 8.28], "O62": [7.83, 2.53, 10.87], "O63": [9.98, 5.62, 7.68], "O64": [8.27, 4.38, 2.69], "O65": [6.4, 5.63, 0.02], "O66": [8.12, 6.62, 5.2], "O67": [0.27, 2.66, 4.56], "O68": [1.69, 4.87, 7.91], "O69": [3.0, 2.7, 2.93], "O70": [0.55, 10.55, 0.57], "O71": [0.06, 2.7, 7.42], "O72": [5.48, 9.96, 5.2], "O73": [7.41, 9.51, 7.35], "O74": [1.59, 7.82, 8.71], "O75": [5.72, 7.46, 2.23], "O76": [2.99, 4.85, 5.04], "O77": [5.36, 1.8, 4.26], "O78": [8.74, 3.63, 5.21], "O79": [0.32, 10.54, 3.27], "O80": [2.81, 2.13, 6.41], "O81": [2.68, 5.85, 2.25], "O82": [4.92, 7.66, 7.63], "O83": [0.08, 0.13, 6.09], "O84": [0.31, 5.56, 5.18], "O85": [8.73, 0.65, 7.25], "O86": [5.87, 4.4, 5.75], "O87": [5.76, 8.32, 10.48], "O88": [10.94, 4.69, 1.92], "O89": [8.12, 1.07, 4.62], "O90": [10.43, 2.46, 10.0], "O91": [9.04, 1.66, 2.17], "O92": [0.21, 7.83, 0.25], "O93": [3.97, 3.93, 0.47], "O94": [3.68, 10.12, 9.2], "O95": [0.08, 8.41, 5.86], "O96": [0.82, 2.22, 1.38], "O97": [8.41, 8.28, 10.51], "O98": [1.36, 4.76, 10.62], "O99": [7.26, 6.47, 7.96], "O100": [0.39, 10.95, 8.88], "O101": [2.91, 8.42, 0.78], "O102": [5.14, 2.74, 9.5], "O103": [5.55, 4.65, 2.72], "O104": [2.72, 10.44, 6.56], "Eu105": [10.32, 9.56, 10.02]}}, "gap_in_hse06_ev": 2.09, "gap_in_r2scan_ev": 1.08, "levels": [{"charges": "+1/0", "above_valence_edge_in_hse06_ev": 0.59, "below_conduction_edge_in_hse06_ev": 1.51, "above_valence_edge_in_r2scan_ev": -0.11, "notes_on_hse06": ["Here the spin changes on the atoms beside the Eu, and hardly on the Eu itself."]}, {"charges": "0/−1", "above_valence_edge_in_hse06_ev": null, "below_conduction_edge_in_hse06_ev": null, "notes_on_hse06": ["Here there is no value, as a carrier is spread over the cell at charge −1."]}], "vertical_levels": [{"from_charge": "+1", "to_charge": "0", "above_valence_edge_in_hse06_ev": 1.82, "below_conduction_edge_in_hse06_ev": 0.27}], "states_in_hse06": [{"charge": "+1", "unpaired_electrons": 7, "carriers": "on or beside the defect", "lowest_of_the_charges_tried_at_fermi_levels": "below 0.59 eV", "formation_energy_in_r2scan_ev": -3.06, "correction_included_in_hse06_ev": 0.22, "bonds_of_the_added_Eu": "O at 2.22, O at 2.22, O at 2.32, O at 2.34, O at 2.43, O at 2.46, O at 2.81 Å", "atoms_with_most_spin": [{"atom": "Eu105", "spin": 6.01}, {"atom": "O70", "spin": 0.86, "from_the_added_atom_angstrom": 2.4, "bonds": "In at 2.16, In at 2.24, Eu at 2.43 Å"}], "other_minima": [{"uncorrected_energy_over_this_in_hse06_ev": 0.18, "unpaired_electrons": 7}], "unpaired_electrons_tried_in_either_method": [7], "starts": {"HSE06": 3, "r²SCAN": 16}, "largest_force_ev_per_angstrom": 0.03, "relaxed_positions_of_atoms_that_moved_over_0.15_angstrom": {"In10": [4.32, 0.92, 9.52], "In21": [9.7, 9.83, 6.61], "In36": [1.36, 8.89, 1.99], "In38": [1.33, 1.08, 10.76], "O52": [2.46, 2.07, 9.23], "O56": [8.67, 9.49, 4.74], "O58": [3.46, 0.72, 0.43], "O61": [9.85, 8.39, 8.07], "O70": [0.92, 10.59, 0.75], "O74": [1.46, 7.92, 8.78], "O100": [0.68, 11.02, 9.07], "Eu105": [10.48, 9.51, 9.88]}}, {"charge": "0", "unpaired_electrons": 6, "carriers": "on or beside the defect", "lowest_of_the_charges_tried_at_fermi_levels": "above 0.59 eV", "formation_energy_in_r2scan_ev": -3.17, "bonds_of_the_added_Eu": "O at 2.21, O at 2.23, O at 2.30, O at 2.33, O at 2.37, O at 2.49, O at 2.88 Å", "atoms_with_most_spin": [{"atom": "Eu105", "spin": 6.01}], "unpaired_electrons_tried_in_either_method": [6], "starts": {"HSE06": 1, "r²SCAN": 10}, "largest_force_ev_per_angstrom": 0.021, "relaxed_positions_of_atoms_that_moved_over_0.15_angstrom": {"In21": [9.76, 9.85, 6.66], "In38": [1.31, 0.92, 10.8], "O61": [9.89, 8.36, 8.07], "O70": [0.82, 10.54, 0.64], "O100": [0.6, 11.03, 8.96], "Eu105": [10.5, 9.55, 9.94]}}, {"charge": "−1", "unpaired_electrons": 7, "carriers": "some spread over the cell", "bonds_of_the_added_Eu": "O at 2.21, O at 2.23, O at 2.30, O at 2.33, O at 2.37, O at 2.49, O at 2.87 Å", "atoms_with_most_spin": [{"atom": "Eu105", "spin": 6.02}], "unpaired_electrons_tried_in_either_method": [7], "starts": {"HSE06": 2, "r²SCAN": 11}, "largest_force_ev_per_angstrom": 0.013, "relaxed_positions_of_atoms_that_moved_over_0.15_angstrom": {"In21": [9.76, 9.85, 6.66], "In38": [1.3, 0.92, 10.8], "O61": [9.89, 8.35, 8.07], "O70": [0.82, 10.54, 0.63], "O100": [0.59, 11.03, 8.95], "Eu105": [10.5, 9.54, 9.94]}}]}